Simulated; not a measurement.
{"formula": "C16H10N4O4PbS2", "space_group": "P2/c", "property": "orbital make-up of the electronic states", "method": {"name": "r²SCAN+rVV10, with Löwdin's projections of the states", "program": "our DFT code", "known_error": "In our tests on 61 crystals, our DFT code and VASP agreed within 0.05 eV on a centre and 1 point on a share nine times in ten, but another choice of orbitals often changes a share by 10 to 60% of itself, and typically moves a centre by 0.1 eV, or by 0.3 for an early metal's d and 0.7 for a metal's p."}, "notes": ["Our DFT code projects the states on free atoms' orbitals, made orthogonal by Löwdin's method, and our own script averages over energy, so counts and shares are approximate.", "A shell's centre is the mean energy of the middle 80% of its filled states, over all its element's atoms, and its marks are the means around their 10% and 90% points. Its count includes its share of the bonds, so a formally empty shell has one too.", "Energies are from the valence-band top, and states are counted down to −12 eV, or −17 for Pb 6s. A shell may have gaps between its marks, so its centre is a mean and needn't be a level. Weight in a distant band can pull a mark far out, and the centre too.", "The shares of the highest filled and the lowest empty state are means over any states that are degenerate with them. Those within 0.3 eV can differ, since a flatter band nearby can outweigh that state.", "The rest of the states lies in shells that aren't named, such as most elements' outer s, or in no orbital, as between the atoms.", "These states are calculated without spin–orbit coupling, which would split Pb 6p.", "The remaining notes are on the crystal's structure and ground state.", "In a crystal of molecules, the gap in r²SCAN+rVV10 was typically 35 to 45% narrower than by G₀W₀ in our tests."], "caution": "Some of these results are doubtful; see the notes after them.", "values": {"filled_shells": {"Pb 6s": {"electrons_per_atom": 1.9, "centre_eV": -6.21, "lower_mark_eV": -9.0, "upper_mark_eV": -1.5}, "Pb 6p": {"electrons_per_atom": 1.0, "centre_eV": -3.31, "lower_mark_eV": -7.3, "upper_mark_eV": -1.5}, "C 2p": {"electrons_per_atom": 2.6, "centre_eV": -5.36, "lower_mark_eV": -9.8, "upper_mark_eV": -1.3}, "O 2p": {"electrons_per_atom": 4.7, "centre_eV": -3.85, "lower_mark_eV": -7.6, "upper_mark_eV": -1.6}, "N 2p": {"electrons_per_atom": 3.9, "centre_eV": -4.92, "lower_mark_eV": -9.9, "upper_mark_eV": -0.6}, "H 1s": {"electrons_per_atom": 0.6, "centre_eV": -6.81, "lower_mark_eV": -10.3, "upper_mark_eV": -3.6}, "S 3p": {"electrons_per_atom": 3.9, "centre_eV": -3.65, "lower_mark_eV": -7.8, "upper_mark_eV": -0.7}}, "shares_within_0.3_eV_of_the_valence_band_top_percent": {"C 2p": 45, "N 2p": 42, "S 3p": 6, "O 2p": 4, "the rest": 1}, "shares_within_0.3_eV_of_the_conduction_band_bottom_percent": {"C 2p": 69, "O 2p": 13, "Pb 6p": 5, "N 2p": 4, "S 3p": 2, "the rest": 5}, "shares_of_the_highest_filled_state_percent": {"N 2p": 45, "C 2p": 43, "S 3p": 6, "O 2p": 5, "the rest": 1}, "shares_of_the_lowest_empty_state_percent": {"C 2p": 75, "O 2p": 14, "N 2p": 4, "S 3p": 2, "the rest": 5}}, "structure": {"cell": {"a": 10.93, "b": 4.741, "c": 15.47, "beta": 99.66}, "sites": [["Pb", "2e", 0, -0.0037, 0.25], ["C", "4g", 0.1411, 0.3997, 0.1817], ["C", "4g", 0.156, 0.2484, 0.5652], ["C", "4g", 0.2117, 0.3853, 0.6423], ["C", "4g", 0.2235, 0.0456, 0.5301], ["C", "4g", 0.3341, 0.3184, 0.6808], ["C", "4g", 0.3277, 0.3265, 0.9578], ["C", "4g", 0.3466, 0.0249, 0.0686], ["C", "4g", 0.4015, 0.1169, 0.6446], ["O", "4g", 0.0315, 0.3357, 0.144], ["O", "4g", 0.187, 0.2828, 0.254], ["N", "4g", 0.3574, 0.4716, 0.406], ["N", "4g", 0.4022, 0.2301, 0.0273], ["H", "4g", 0.0627, 0.3043, 0.5345], ["H", "4g", 0.2953, 0.3987, 0.3544], ["H", "4g", 0.3758, 0.4308, 0.7393], ["H", "4g", 0.4424, 0.3748, 0.4251], ["H", "4g", 0.4964, 0.0674, 0.6735], ["S", "4g", 0.1793, 0.1651, 0.9383]], "relaxed_in": "r²SCAN+rVV10", "starting_structure": "a measured one from the Crystallography Open Database"}, "ground_state": {"method": "r²SCAN+rVV10", "program": "our DFT code", "energy_above_hull_meV_per_atom": 180, "magnetic_order": "none"}, "notes_on_the_results": {"notes": ["What a shell has below the lowest energy that is counted, as in the 2s bands of N, O and F, is left out, so its count can be short. That limit may run through a band here, so the marks and centres of H 1s may depend on it."]}, "run_times": {"this_property": ["Our DFT code, r²SCAN+rVV10 single point with density of states (74 atoms, 54 k-points, 288-point k-mesh for the density of states): 5.8 min on 16 vCPUs (Intel Xeon)."]}}